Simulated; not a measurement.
{"formula": "Na3Tl3CaBr8", "space_group": "R-3m", "property": "refractive index and optical absorption", "method": {"name": "r²SCAN+rVV10 by independent particles, moved to HSE06's gap, without excitons, local fields, phonons or spin–orbit coupling", "program": "dft", "known_error": "In our tests on 54 crystals with direct gaps over 1.2 eV, it missed the refractive index measured below the gap by 3% on average, while Abbe numbers were about a quarter too high, and absorption near the edge was often only half the measured."}, "notes": ["If p, d or f levels of Tl form a band edge, spin–orbit coupling mixes them, which can brighten a weak or forbidden transition, though not one that parity forbids, and can shrink the spread between polarisations.", "The onsets share the error of HSE06's gap. In our tests on ten halides of Tl or Pb, HSE06 without spin–orbit coupling missed the measured gap by 0.3 eV on average, either way.", "In our tests on five halides of Tl or Pb, HSE06's gap with the coupling was 0.4 to 1.0 eV narrower than the measured one.", "Coordinates of k are in the reciprocal axes of the conventional cell.", "The remaining notes are on the crystal's structure and ground state.", "Without spin–orbit coupling, the gap in r²SCAN+rVV10 of a halide of Tl or Pb is typically about 10% too narrow.", "With spin–orbit coupling a gap in r²SCAN+rVV10 is usually too narrow, so it needn't be nearer the real one than the gap without."], "caution": "Some of these results are doubtful; see the notes after them.", "structure": {"cell": {"a": 8.522, "c": 23.006}, "sites": [["Na", "9d", 0.5, 0, 0.5], ["Tl", "9e", 0.5, 0, 0], ["Ca", "3b", 0, 0, 0.5], ["Br", "6c", 0, 0, 0.2379], ["Br", "18h", 0.1631, 0.8369, 0.5703]], "relaxed_in": "r²SCAN+rVV10", "starting_structure": "a calculated one from the Alexandria database"}, "values": {"refractive_index_at_long_wavelengths": 1.89, "electronic_permittivity": 3.59, "refractive_index_at_589_nm": 1.95, "refractive_index_at_589_nm_by_polarisation": {"across c": 1.92, "along c": 2.01}, "birefringence_at_long_wavelengths": 0.073, "birefringence_at_589_nm": 0.084, "abbe_number": 22, "onset_of_direct_absorption_at_1_per_μm_eV": 4.43, "onset_above_band_gap_eV": 0.86, "onset_of_direct_absorption_at_10_per_μm_eV": 4.7, "direct_absorption_at_589_nm_per_μm": 0, "efficiency_of_an_ideal_solar_cell_0.5_μm_thick_by_direct_absorption_percent": 0.0}, "ground_state": {"method": "r²SCAN+rVV10", "program": "dft", "energy_above_hull_meV_per_atom": 31, "magnetic_order": "none"}, "notes_on_the_results": {"notes": ["Every transition is moved up by 0.51 eV, which makes the least direct gap 4.23 eV, as in HSE06. The band gap in HSE06 is 3.57 eV, and without phonons nothing is absorbed between the two.", "The transition across r²SCAN+rVV10's least direct gap, at the zone-boundary point k = (0, 0, 1.5), is forbidden or nearly so: its Kane energy 2|p|²/m is under 0.01 eV. The first transition at that point whose mean Kane energy is 1 eV or more lies 0.12 eV higher.", "Some polarisation reaches 1 per μm at 4.36 eV, and at 4.64 eV all of them do, a spread of 0.27 eV. By axis, it is first reached at 4.64 eV across c and 4.36 eV along c.", "Up to 11 eV, the mean ε₂, smoothed by 0.1 eV, has peaks of 5.9 at 6.6 eV, 5.6 at 7.2 eV and 3.5 at 9.7 eV.", "Spin–orbit coupling, which is left out, narrows the least direct gap by 0.26 eV, and may move the onsets by as much."]}, "run_times": {"this_property": ["HSE06 single point with band energies (15 atoms, 16 k-points, bands at 2 k-points): 25 s on 16 vCPUs (Intel Xeon).", "r²SCAN+rVV10 single point with independent-particle optics (15 atoms, 50 k-points, 155 bands, k·p interpolation between the k-points): 99 s on 4 vCPUs (Intel Xeon).", "r²SCAN+rVV10 single point with independent-particle optics (15 atoms, 50 k-points, 1 k-point for the optics, 45 empty bands): 42 s on 4 vCPUs (Intel Xeon).", "Together these used 16 vCPU-minutes."]}}